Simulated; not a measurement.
{"formula": "InN", "space_group": "P6_3mc", "property": "the elastic constants, and the bulk, shear and Young's moduli", "method": {"name": "small strains, starting from the crystal as relaxed in revPBE", "program": "our DFT code", "run_in": "revPBE", "as_run": ["Our DFT code strained the relaxed crystal, in revPBE."], "in_general": "The cell is strained slightly along each independent direction, its atoms are relaxed, and the elastic constants are read from the stresses, in the ground state's own method and magnetic order. The moduli are Hill's means for a dense polycrystal at 0 K. They say how a perfect crystal gives at first, and nothing of when it yields or breaks. Our DFT code, VASP or ABINIT gives the forces and stresses, and our own scripts fit the constants to them. Outside our DFT code they also relax the atoms, and they correct VASP's stress for its cutoff."}, "notes": ["Our DFT code strained the relaxed crystal, in revPBE."], "structure": {"cell": {"a": 3.602, "c": 5.822}, "sites": [["In", "2b", "1/3", "2/3", 0], ["N", "2b", "1/3", "2/3", 0.3788]], "relaxed_in": "revPBE", "starting_structure": "a measured one from the Crystallography Open Database"}, "values": {"bulk_modulus_in_GPa": 115, "shear_modulus_in_GPa": 53, "Young's_modulus_in_GPa": 137}, "notes_on_the_results": {"notes": ["Elastic constants in GPa (atoms relaxed under strains of about 2%, x along a and y in the plane of a and b): C₁₁ = 192, C₁₂ = 85.8, C₁₃ = 69.7, C₃₃ = 198, C₄₄ = 46.9.", "A polycrystal, by Hill's mean: bulk modulus 115 GPa, shear modulus 52.8 GPa, Young's modulus 137 GPa, Poisson's ratio 0.30."]}, "run_times": {"this_calculation": ["Our DFT code, revPBE relaxation in a fixed cell for the elastic constants, 4 runs (4 atoms, 5,200 k-points): from 5 s (3 steps) to 37 s (4 steps) on 16 vCPUs (AMD EPYC), summing to 77 s."]}}